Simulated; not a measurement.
{"formula": "LiAcCrH6", "space_group": "P-6m2", "property": "magnetic ground state among collinear orders", "method": {"name": "r²SCAN", "program": "dft", "known_error": "On metals of V to Ni other than oxides and halides in our tests, it told rightly whether a magnet has a net moment or is an antiferromagnet in 82 of 96, made strong magnets' net moments 14% too large on average, and gave moments to 13 of 22 that have no magnetic order."}, "notes": ["The moments are spins alone, and a site's is that within a sphere whose radius is about 0.4 of its atom's shortest bond.", "The values with spin–orbit coupling rest on a further run, with no atom moved and the spins started along c. All the others leave it out.", "The polarisation is averaged over about 0.1 eV.", "Moments that are too large can reverse the polarisation's sign, as they do in iron.", "In our tests r²SCAN made most magnetic metals' net moments too large, a few by over half. A weak moment can be several times too large, and even a large one may not be real.", "r²SCAN puts the magnetic metals Cr, Fe and Co too low in energy beside many of their compounds, so this crystal's energy above the hull may be too high."], "caution": "Some of these results are doubtful; see the notes after them.", "values": {"magnetic_order": "ferromagnetic", "kind_of_order_is_decided_in_this_method": true, "net_moment_μB_per_formula_unit": 2.73, "magnetisation_T": 0.35, "site_moments_μB": {"Cr": 1.98}, "spin_polarisation_at_fermi_level_percent": 28, "with_spin_orbit": {"sizes_of_spin_moments_μB": {"Cr": 1.97}, "net_spin_moment_μB_per_formula_unit": 2.71}, "without_it_on_the_same_k_points": {"sizes_of_spin_moments_μB": {"Cr": 1.97}, "net_spin_moment_μB_per_formula_unit": 2.72}, "list_of_orders": [{"order": "parallel spins", "energy_meV_per_magnetic_atom": 0}, {"order": "spins opposed in 1/8 of the Cr–Cr pairs at 4.72 Å", "energy_meV_per_magnetic_atom": 57}, {"order": "spins opposed in 1/4 of the Cr–Cr pairs at 4.72 Å", "energy_meV_per_magnetic_atom": 64}, {"order": "spins opposed in half of the Cr–Cr pairs at 4.72 Å", "energy_meV_per_magnetic_atom": 198}]}, "structure": {"cell": {"a": 4.725, "c": 4.715}, "sites": [["Li", "1a", 0, 0, 0], ["Ac", "1d", "1/3", "2/3", 0.5], ["Cr", "1e", "2/3", "1/3", 0], ["H", "6n", 0.8228, 0.1772, 0.2444]], "relaxed_in": "r²SCAN", "starting_structure": "a calculated one from the Alexandria database"}, "ground_state": {"method": "r²SCAN", "program": "dft", "energy_above_hull_meV_per_atom": 17}, "notes_on_the_results": {"notes": ["By their coarse meshes of k-points, the list's energies can be several meV off.", "This is the lowest state found from ten collinear starts. The list's distances and energies, per Cr, are from rougher runs with fewer k-points, on the structure relaxed from parallel spins. With the two compared states relaxed and with the full k-points, the best other state (spins opposed in 1/4 of the pairs at 4.72 Å) lies 59 meV per Cr higher. The list leaves out further states, from +224 up."]}}